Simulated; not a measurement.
{"formula": "TmCd", "space_group": "Pm-3m", "property": "sound speeds, the Debye temperature, and rough estimates of the thermal conductivity", "method": {"name": "Christoffel's equation for sound, starting from the crystal as relaxed in optB86b-vdW", "program": "VASP 6.6.1", "run_in": "optB86b-vdW", "by_quantity": ["Debye temperature, longitudinal speed of sound, transverse speed of sound: optB86b-vdW, from the elastic constants"], "in_general": "The elastic constants, from strained cells in the ground state's own method, give the speeds and the Debye temperature. Cahill's model gives the conductivity of a glass, and Slack's formula a rough one for the crystal, with no scattering calculated and the anharmonicity guessed from Poisson's ratio. In our test on 51 measured crystals, with r²SCAN's elastic constants, Slack's was typically off by a factor of 2.6, either way. The ground state's own program gives the stresses. Our own scripts fit the elastic constants to them, and apply the published formulas.", "caveats": ["Our PAW files hold the 4f electrons of Tm in the core, as those of a trivalent ion, so its 4f moments and levels are left out unless a method treats that shell by name."]}, "values": {"longitudinal_sound_speed_of_a_polycrystal_in_km/s": 3.34, "shear_sound_speed_of_a_polycrystal_in_km/s": 1.76, "Debye_mean_of_the_sound_speeds_in_km/s": 1.92, "highest_sound_speed_in_any_direction_in_km/s": 3.71, "lowest_sound_speed_in_any_direction_in_km/s": 1.21, "acoustic_impedance_of_a_polycrystal_in_MRayl": 32.0, "Debye_temperature_from_the_elastic_constants_in_K": 197, "least_lattice_thermal_conductivity_at_300_K_by_Cahill's_model_in_W/(m_K)": 0.44, "lattice_thermal_conductivity_at_300_K_by_Slack's_formula_in_W/(m_K)": null}, "structure": {"cell": {"a": 3.653}, "sites": [["Tm", "1a", 0, 0, 0], ["Cd", "1b", 0.5, 0.5, 0.5]], "relaxed_in": "optB86b-vdW", "starting_structure": "a measured one from the Crystallography Open Database"}, "notes_on_the_results": {"notes": ["Sound, from the elastic constants by VASP's optB86b-vdW: in a polycrystal 3.34 km/s lengthwise and 1.76 in shear, from a bulk modulus of 67.1 GPa, a shear modulus of 29.7 GPa and a density of 9.58 g/cm³. Its acoustic impedance is 32.0 MRayl.", "The three waves' speeds in km/s are 3.00, 2.25 and 2.25 along a. Over all directions they range from 1.21 to 3.71.", "Debye temperature: 197 K, from a mean speed of 1.92 km/s, which is over the single crystal's directions and weights the slowest waves most.", "Cahill's model gives 0.44 W/(m K) at 300 K for the conductivity that its lattice would have as a glass, which is roughly the least that it could have.", "In optB86b-vdW it is a metal, whose electrons carry and scatter heat, so Slack's estimate is left out."]}, "run_times": {"this_calculation": ["The learned potential PET-OMat, finite-difference Hessian to precondition DFT's relaxation, 2 runs (2 atoms): 1 s each on 4 vCPUs (Intel Xeon).", "VASP, optB86b-vdW relaxation in a fixed cell for the elastic constants, 2 runs (2 atoms, 22×22×22 k-mesh, 1 step): 2.0 min each on 16 vCPUs.", "Together these used 65 vCPU-minutes."]}}